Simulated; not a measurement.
{"title": "H* + H* → H₂(g), at neighbouring atoms of two dimers in one row (Si–H and C–H) on Si(001)-2×1", "sort": "recombinative desorption", "process": "epitaxy on Si from the vapour, or its doping, pretreatment or contamination", "equation": "H* + H* → H₂(g)", "surface": "Si(001)-2×1: rows of dimers, eight to a cell. It is clean but for the reacting site. The site is neighbouring atoms of two dimers in one row (Si and C), which each bear H. In the equation, * marks a group on the surface.", "series": [{"series": "recombinative desorption, as the site's atoms change (reaction: H* + H* → H₂(g); crystal: Si; face: (001)-2×1; cover of the other sites: none; site: neighbouring atoms of two dimers in one row)", "what_changes": "the site's atoms", "here": "at neighbouring atoms of two dimers in one row (Si–H and C–H)"}, {"series": "recombinative desorption, as the site changes (reaction: H* + H* → H₂(g); crystal: Si; face: (001)-2×1; cover of the other sites: none; site's atoms: Si and C)", "what_changes": "the site", "here": "at neighbouring atoms of two dimers in one row (Si–H and C–H)"}, {"series": "recombinative desorption, as the reaction changes (crystal: Si; face: (001)-2×1; cover of the other sites: none; site: neighbouring atoms of two dimers in one row; site's atoms: Si and C)", "what_changes": "the reaction", "here": "H* + H* → H₂(g), at neighbouring atoms of two dimers in one row (Si–H and C–H)"}, {"series": "recombinative desorption, as the cover of the other sites changes (reaction: H* + H* → H₂(g); crystal: Si; face: (001)-2×1; at neighbouring atoms of two dimers in one row (Si–H and C–H))", "what_changes": "the cover of the other sites", "here": "none"}], "method": {"slab": "The slab has 7 atomic layers, and was built at the bulk's r²SCAN+rVV10 lattice constants. Its lowest two layers are held, as is the underside's ending of H. The top's reconstruction and cover were chosen, and weren't tested against others. For this record DFT relaxed all but the 64 held atoms of the slab's 146 (Si₁₁₁CH₃₄), in a periodic cell of 15.37 by 15.37 Å at 90° (2.36 nm²) that is 25 Å high.", "dft": "Plane-wave PAW DFT in our DFT code, with a cutoff of 510 eV (around which the plane waves fade out), the single k-point (0.25, 0.25), Gaussian smearing of 0.02 eV and a dipole correction. Each gas is one molecule in a box, at the same cutoff. Structures were converged on r²SCAN+rVV10's own forces, to 0.03 eV/Å unless a doubt says otherwise, by our optimiser, in which a learned potential only chooses the next point. Each energy is then a single point with a search for lower electronic states, magnetic ones included. The values in HSE06-D3(BJ), rev-vdW-DF2 and RPBE are such single points on r²SCAN+rVV10's structures, and not those methods' own minima or saddles. RPBE has no dispersion term, so can put a state that dispersion binds, as it does a large adsorbed molecule, far too high.", "search": "Paths were searched with the potential PET-MAD (PET-MAD-S 1.6, learned from r²SCAN without spin), with D3(BJ) added. From 1 choice of reacting atoms it relaxed 95 poses with the bonds half made, tried to climb from 1 of them to saddles, and drove the bonds from 10 other starts, and found 11 paths, repeats included. One of the lowest paths was then tried in DFT. Each saddle has a negative curvature in DFT, and was followed down on both sides. A lower path, or another reaction altogether, may exist.", "zero_point_terms": "They are harmonic, from the vibrations of 9 atoms at and around the reacting bonds, with all the others held. Each is for r²SCAN+rVV10's own states, and needn't suit a method whose value is between others.", "warnings": "The optimiser's points go through the program's interface for dynamics, which can warn of a trajectory's energy whenever the search jumps to an unrelated structure. A real change of electronic state at a given structure shows against its single point, and is then listed as a doubt."}, "known_errors": ["This sort of step missed our check against measurements. Against 6 measured barriers to the desorption of H₂ from Si, Ge and diamond, and of HCl and HBr from Ge, with zero-point terms added and the lowest of our mechanisms for each, r²SCAN+rVV10 was off by 0.33 eV on average (15% of their mean size), and too high in 4. On the same structures the error was 0.34 eV (15%) in HSE06-D3(BJ), 0.43 eV (19%) in rev-vdW-DF2, 0.49 eV (21%) in RPBE. Of 8 differences over 0.3 eV between those cases, r²SCAN+rVV10 had the right sign in 8, and was off by 0.63 eV (39%) on average. Most of the references rest on desorption peaks with an assumed prefactor, and are uncertain by about 15%. The largest misses, on diamond, are each for one mechanism. ", "In 94 random steps of this kind, a second search with two to four times the tries found a path more than 0.1 eV lower, or one with no barrier, in 6, where barriers averaged 1.0 eV. Six slower ones hadn't ended, and neither search can find a mechanism that wasn't among its routes.", "On our structures, mostly of non-metals, VASP's single points repeated 133 of r²SCAN+rVV10's barriers to 0.008 eV on average (1% of their mean size), and 159 reaction energies to 0.012 eV (1%). A finer k-mesh moved such values by under 0.01 eV on average (under 1%), and by 0.17 eV at most.", "Energies are electronic ones, extrapolated to no smearing, with no zero-point, thermal or entropy terms and no spin–orbit coupling. They hold for this slab and coverage, and the slab's size wasn't varied for this case."], "doubts": ["Some of these results are doubtful; see the notes after them."], "reacting_bonds": {"site_and_mechanism": "the two groups join and leave", "bonds_to_form": ["H145–H146"], "bonds_to_break": ["Si11–H145", "C15–H146"]}, "outcome": "One saddle was found on the path.", "values": [{"quantity": "barrier", "definition": "The energy of the saddle less that of the surface before the step. The path itself starts 0.09 eV above the latter, and no barrier between those two was calculated.", "eV": {"r²SCAN+rVV10": 2.88, "HSE06-D3(BJ)": 2.86, "rev-vdW-DF2": 2.47, "RPBE": 2.52}, "agreement": "The slab's 3 methods with dispersion span 0.41 eV, or 14% of r²SCAN+rVV10's value.", "zero_point_term_to_add_eV": {"r²SCAN+rVV10": -0.2}}, {"quantity": "reverse barrier", "definition": "The energy of the saddle less that of the path's end.", "eV": {"r²SCAN+rVV10": 0.92, "HSE06-D3(BJ)": 0.92, "rev-vdW-DF2": 0.91, "RPBE": 0.99}, "agreement": "The slab's 3 methods with dispersion span 0.01 eV, or 1% of r²SCAN+rVV10's value.", "zero_point_term_to_add_eV": {"r²SCAN+rVV10": -0.03}}, {"quantity": "reaction energy", "definition": "The energy of the products apart less that of the surface before the step. It's negative where the step releases energy. The surface after is the lowest of 3 relaxed forms.", "eV": {"r²SCAN+rVV10": 2.01, "HSE06-D3(BJ)": 2.01, "rev-vdW-DF2": 1.62, "RPBE": 1.53}, "agreement": "The slab's 3 methods with dispersion agree on the sign, and span 0.39 eV, or 19% of r²SCAN+rVV10's value. RPBE, without dispersion, has the same sign as r²SCAN+rVV10.", "zero_point_term_to_add_eV": {"r²SCAN+rVV10": -0.23}}, {"quantity": "reaction energy before anything leaves", "definition": "The energy of the path's end less that of the surface before the step.", "eV": {"r²SCAN+rVV10": 1.96, "HSE06-D3(BJ)": 1.94, "rev-vdW-DF2": 1.57, "RPBE": 1.53}, "agreement": "The slab's 3 methods with dispersion agree on the sign, and span 0.39 eV, or 20% of r²SCAN+rVV10's value. RPBE, without dispersion, has the same sign as r²SCAN+rVV10.", "zero_point_term_to_add_eV": {"r²SCAN+rVV10": -0.17}}, {"quantity": "desorption energy of what leaves", "definition": "The energy of the products apart less that of the path's end. It includes the surface's relaxation afterwards, and no barrier to it was searched for.", "eV": {"r²SCAN+rVV10": 0.04, "HSE06-D3(BJ)": 0.07, "rev-vdW-DF2": 0.06, "RPBE": -0.01}, "agreement": "The slab's 3 methods with dispersion agree on the sign, and span 0.03 eV.", "zero_point_term_to_add_eV": {"r²SCAN+rVV10": -0.05}}], "rate_constants": {"about": "log₁₀ of rates in s⁻¹ over one saddle at one site, by harmonic transition-state theory. Each takes its method's energies, and r²SCAN+rVV10's quantum vibrations of the atoms that the zero-point terms cover, with those under 50 cm⁻¹ raised to that. The spread is that of the methods with dispersion. It isn't the whole error, since tunnelling, other paths, anharmonic motion and the other atoms' entropy are left out. None is given where a barrier is too low for the theory, or from a molecule that the method binds by under 3kT. They haven't been checked against measurements, and aren't rates of growth or etching.", "tables": [{"of": "From the surface before the step over the saddle.", "rates": [{"celsius": 400, "log10_per_second": {"r²SCAN+rVV10": -6.9, "HSE06-D3(BJ)": -6.7, "rev-vdW-DF2": -3.8, "RPBE": -4.2}, "spread_in_decades": 3.1}, {"celsius": 600, "log10_per_second": {"r²SCAN+rVV10": -2.2, "HSE06-D3(BJ)": -2.1, "rev-vdW-DF2": 0.2, "RPBE": -0.1}, "spread_in_decades": 2.4}, {"celsius": 800, "log10_per_second": {"r²SCAN+rVV10": 0.8, "HSE06-D3(BJ)": 0.9, "rev-vdW-DF2": 2.7, "RPBE": 2.5}, "spread_in_decades": 1.9}, {"celsius": 1000, "log10_per_second": {"r²SCAN+rVV10": 2.8, "HSE06-D3(BJ)": 2.9, "rev-vdW-DF2": 4.4, "RPBE": 4.2}, "spread_in_decades": 1.6}]}]}, "notes": ["HSE06-D3(BJ)'s values are less sure, since the program warned of the surface before the step, the saddle, the path's end and the surface after the step (dispersion reference change)."], "states": {"about": "All of these are r²SCAN+rVV10's, unless a key names another method. An atom's number is its place in the cell, and a bonded neighbour is any atom within about 1.3 times the sum of the covalent radii, which at a saddle can be a mere contact. Energies count from the surface before the step, with any arriving gas far away. An imaginary wavenumber is from DFT's curvature along a direction that the optimiser's model gave, so its size is a lower limit. Stiff vibrations are the harmonic ones above 1300 cm⁻¹, of the atoms around the reacting bonds alone. Bader's charges are left out where their basins were doubtful, and on a slab with covalent bonds between like atoms, where their signs can mislead. Löwdin's are on another scale, and are too positive by the electrons that their orbitals miss, as their mean shows. Atoms' moments are Hirshfeld's. A slab's gap and edges are those of the whole thin slab at its k-points, surface states and underside included, so they aren't the material's own. Those points omit Γ, so they can overstate even the slab's gap, and serve only to compare states. Where a molecule has no bound empty level, its LUMO is a state of its box. The dipole is the whole cell's, and is positive where its positive end is on top.", "in_order": [{"state": "the surface before the step", "is": "a minimum", "energy_eV": 0.0, "lengths_Å": {"H145–H146": 3.79, "Si11–H145": 1.49, "C15–H146": 1.1}, "stiff_vibrations_per_cm": [2156, 3014], "bonded_neighbours_Å": {"Si11": "H145 1.49, Si12 2.40, Si27 2.40, Si23 2.40", "C15": "H146 1.10, Si31 1.95, Si27 1.96, Si16 1.98", "H145": "Si11 1.49", "H146": "C15 1.10"}, "loewdin_charges_e": {"Si11": 0.14, "C15": -0.8, "H145": -0.04, "H146": 0.23, "mean of all atoms": 0.04}, "moments_muB": {"cell": 0.0, "Si12": 0.55, "Si16": -0.53}, "gap_eV": {"r²SCAN+rVV10": 0.51, "HSE06-D3(BJ)": 0.85}, "band_edges_from_the_vacuum_eV": {"r²SCAN+rVV10": {"highest_filled": -5.1, "lowest_empty": -4.59}, "HSE06-D3(BJ)": {"highest_filled": -5.23, "lowest_empty": -4.39}}, "dipole_e_Å": -0.15}, {"state": "the path's start", "is": "a minimum", "energy_eV": 0.09, "lengths_Å": {"H145–H146": 3.79, "Si11–H145": 1.49, "C15–H146": 1.1}}, {"state": "the saddle", "is": "a saddle", "energy_eV": 2.88, "lengths_Å": {"H145–H146": 0.97, "Si11–H145": 1.95, "C15–H146": 1.62}, "angles_deg": {"Si11–H145–H146": 120, "C15–H146–H145": 147}, "imaginary_wavenumber_per_cm": 1209, "stiff_vibrations_per_cm": [1463], "bonded_neighbours_Å": {"Si11": "Si27 2.36, Si12 2.42, Si23 2.47", "C15": "Si16 1.88, Si27 1.91, Si31 1.93", "H145": "H146 0.97", "H146": "H145 0.97"}, "loewdin_charges_e": {"Si11": 0.17, "C15": -0.81, "H145": -0.07, "H146": 0.12, "mean of all atoms": 0.04}, "gap_eV": {"r²SCAN+rVV10": 0.53, "HSE06-D3(BJ)": 0.9}, "dipole_e_Å": -0.27}, {"state": "the path's end", "is": "a minimum", "energy_eV": 1.96, "lengths_Å": {"H145–H146": 0.74, "Si11–H145": 4.02, "C15–H146": 3.08}, "stiff_vibrations_per_cm": [4377], "bonded_neighbours_Å": {"Si11": "Si12 2.33, Si23 2.38, Si27 2.38", "C15": "Si16 1.80, Si27 1.87, Si31 1.87", "H145": "H146 0.74", "H146": "H145 0.74"}, "loewdin_charges_e": {"Si11": 0.22, "C15": -0.85, "H145": 0.04, "H146": 0.03, "mean of all atoms": 0.04}, "gap_eV": {"r²SCAN+rVV10": 0.55, "HSE06-D3(BJ)": 0.94}, "dipole_e_Å": -0.26}, {"state": "the surface after the step", "is": "a minimum", "bonded_neighbours_Å": {"Si11": "Si12 2.33, Si23 2.38, Si27 2.38", "C15": "Si16 1.80, Si27 1.87, Si31 1.87"}, "loewdin_charges_e": {"Si11": 0.22, "C15": -0.85, "mean of all atoms": 0.04}, "gap_eV": {"r²SCAN+rVV10": 0.55, "HSE06-D3(BJ)": 0.94}, "band_edges_from_the_vacuum_eV": {"r²SCAN+rVV10": {"highest_filled": -5.27, "lowest_empty": -4.72}, "HSE06-D3(BJ)": {"highest_filled": -5.44, "lowest_empty": -4.5}}, "dipole_e_Å": -0.26}, {"state": "the leaving gas", "is": "a molecule of H₂", "lengths_Å": {"H145–H146": 0.74}, "stiff_vibrations_per_cm": [4427], "bonded_neighbours_Å": {"H145": "H146 0.74", "H146": "H145 0.74"}, "loewdin_charges_e": {"H145": 0.04, "H146": 0.04, "mean of all atoms": 0.04}, "homo_lumo_gap_eV": {"r²SCAN+rVV10": 10.91, "HSE06-D3(BJ)": 11.49}}]}, "structures": {"about": "Positions in Å of the reacting groups and the atoms that hold them, with the vacuum along +z. The slab is periodic in its plane, so two bonded atoms may be printed a cell apart. The minima and saddles are r²SCAN+rVV10's.", "the path's start": "Si11 8.44 7.81 15.01; Si12 10.86 7.69 15.29; C15 8.48 11.50 14.54; Si16 10.42 11.47 14.35; Si23 7.82 5.80 13.83; Si27 7.88 9.79 13.76; Si31 7.87 13.17 13.72; H145 7.79 7.83 16.35; H146 8.23 11.52 15.61", "the saddle": "Si11 8.58 7.98 14.82; Si12 10.94 7.75 15.33; C15 8.49 11.37 14.49; Si16 10.35 11.45 14.35; Si23 7.79 5.82 13.93; Si27 7.90 9.83 13.52; Si31 7.84 13.07 13.85; H145 8.29 9.46 16.07; H146 8.33 10.37 15.76", "the path's end": "Si11 8.68 7.80 14.59; Si12 10.91 7.69 15.28; C15 8.56 11.53 14.33; Si16 10.36 11.53 14.42; Si23 7.80 5.73 13.81; Si27 7.88 9.88 13.76; Si31 7.87 13.18 13.76; H145 7.38 10.08 17.63; H146 7.65 10.50 17.08"}, "notes_on_the_results": {"doubts": ["A further relaxation, which began with an unpaired electron on each lone dangling bond, lowered the surface before the step by 0.09 eV in r²SCAN+rVV10, and the values use that form. The way to it wasn't calculated, and any other state with two such bonds may be too high by about as much."]}, "run_times": ["relaxations with the learned potential PET-MAD and D3(BJ) (146 atoms): 91 s on 8 vCPUs (Intel Xeon).", "r²SCAN+rVV10 relaxation in our DFT code, with the learned potential PET-MAD choosing the steps, 8 runs (144 to 148 atoms): 75 to 410 s each on 16 vCPUs (AMD EPYC, Intel Xeon).", "r²SCAN+rVV10 single point in our DFT code, with a search for lower electronic states, 11 runs (144 to 146 atoms): 127 to 1,788 s each on 16 vCPUs (AMD EPYC, Intel Xeon).", "search for the step's paths with the learned potential PET-MAD and D3(BJ) (146 atoms): 1,014 s on 16 vCPUs (AMD EPYC).", "r²SCAN+rVV10 search for saddles and their ends in our DFT code, with the learned potential PET-MAD choosing the steps (146 atoms): 562 s on 16 vCPUs (AMD EPYC).", "r²SCAN+rVV10 relaxation of a molecule in our DFT code, with the learned potential PET-MAD choosing the steps (2 atoms): 17 s on 8 vCPUs (Intel Xeon).", "r²SCAN+rVV10 single point of a molecule in our DFT code, with a search for lower electronic states (2 atoms): 64 s on 8 vCPUs (Intel Xeon).", "rev-vdW-DF2 single point of a molecule in our DFT code, with a search for lower electronic states (2 atoms): 14 s on 8 vCPUs (Intel Xeon).", "RPBE single point of a molecule in our DFT code, with a search for lower electronic states (2 atoms): 14 s on 8 vCPUs (Intel Xeon).", "HSE06-D3(BJ) single point of a molecule in our DFT code, with a search for lower electronic states (2 atoms): 25 s on 8 vCPUs (Intel Xeon).", "rev-vdW-DF2 single point in our DFT code, with a search for lower electronic states (146 atoms): 264 s on 16 vCPUs (Intel Xeon).", "RPBE single point in our DFT code, with a search for lower electronic states (146 atoms): 97 s on 16 vCPUs (AMD EPYC).", "HSE06-D3(BJ) single point in our DFT code, with a search for lower electronic states (146 atoms): 1,063 s on 16 vCPUs (AMD EPYC).", "rev-vdW-DF2 single points on 3 structures in our DFT code, with a search for lower electronic states (146 atoms): 298 s on 16 vCPUs (AMD EPYC).", "RPBE single points on 3 structures in our DFT code, with a search for lower electronic states (146 atoms): 239 s on 16 vCPUs (AMD EPYC).", "HSE06-D3(BJ) single points on 3 structures in our DFT code, with a search for lower electronic states (146 atoms): 62 s on one H200.", "r²SCAN+rVV10 force constants by finite differences in our DFT code, 4 runs (144 to 146 atoms): 660 to 2,679 s each on 16 vCPUs (AMD EPYC, Intel Xeon).", "r²SCAN+rVV10 force constants by finite differences in our DFT code (2 atoms): 52 s on 8 vCPUs (Intel Xeon)."]}